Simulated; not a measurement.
{"formula": "Rb2SbB3O8", "space_group": "P2_1/c", "property": "elastic stiffness", "method": {"name": "r²SCAN, from the stresses under strains of about 1% with the atoms relaxed, at 0 K", "program": "dft", "known_error": "In our tests of r²SCAN on semiconductors and insulators without moments, the bulk modulus was typically 6% from the measured one (167 crystals), and the shear modulus 4%, mostly too high (57)."}, "notes": ["The constants are the independent ones, in Voigt's notation, with x along a and y in the plane of a and b.", "The first three moduli are a polycrystal's, as Hill's means of Reuss's and Voigt's bounds, and they give the sound speeds and the Debye temperature. The hydrostatic bulk modulus is a single crystal's, in the limit of zero pressure. The minimum conductivity is Cahill's estimate of what vibrations alone would carry in the same solid fully disordered, at high temperature, and isn't the crystal's.", "An elastically stable crystal can still have unstable vibrations.", "The values leave out spin–orbit coupling.", "The remaining notes are on the crystal's structure and ground state.", "The gap in r²SCAN is typically 20 to 30% too narrow, by our tests."], "values": {"bulk_modulus_GPa": 60.5, "shear_modulus_GPa": 34.6, "young_modulus_GPa": 87.1, "poisson_ratio": 0.26, "elastically_stable": true, "elastic_constants_GPa": {"C11": 190, "C12": 26.1, "C13": 39.1, "C22": 119, "C23": 32.3, "C33": 93.2, "C44": 24.0, "C55": 35.7, "C66": 36.5, "C15": 29.2, "C25": 14.1, "C35": 11.6, "C46": 14.5}, "density_g_per_cm3": 4.01, "hydrostatic_bulk_modulus_GPa": 54.6, "bulk_modulus_bounds_GPa": [54.6, 66.3], "shear_modulus_bounds_GPa": [29.6, 39.5], "universal_anisotropy_index": 1.9, "bulk_over_shear_modulus": 1.75, "young_moduli_along_x_y_z_GPa": [156, 104, 78.5], "linear_compressibilities_along_x_y_z_per_TPa": [4.05, 6.39, 7.86], "longitudinal_sound_speed_km_per_s": 5.15, "transverse_sound_speed_km_per_s": 2.94, "mean_sound_speed_km_per_s": 3.26, "debye_temperature_K": 409, "minimum_lattice_thermal_conductivity_W_per_m_K": 1.1}, "structure": {"cell": {"a": 5.97, "b": 11.368, "c": 11.376, "beta": 103.67}, "sites": [["Rb", "4e", 0.2103, 0.0995, 0.416], ["Rb", "4e", 0.2504, 0.0977, 0.0175], ["Sb", "4e", 0.3695, 0.6902, 0.7193], ["B", "4e", 0.0989, 0.1666, 0.7073], ["B", "4e", 0.2423, 0.7405, 0.4468], ["B", "4e", 0.3332, 0.5237, 0.2046], ["O", "4e", 0.0155, 0.736, 0.9015], ["O", "4e", 0.0479, 0.6526, 0.7068], ["O", "4e", 0.1507, 0.0499, 0.6631], ["O", "4e", 0.2907, 0.641, 0.1806], ["O", "4e", 0.3094, 0.2276, 0.7701], ["O", "4e", 0.3078, 0.6614, 0.5416], ["O", "4e", 0.4159, 0.7153, 0.8979], ["O", "4e", 0.4506, 0.5175, 0.7403]], "relaxed_in": "r²SCAN", "starting_structure": "a measured one from the Crystallography Open Database"}, "ground_state": {"method": "r²SCAN", "program": "dft", "energy_above_hull_meV_per_atom": 0, "magnetic_order": "none"}, "run_times": {"this_property": ["r²SCAN relaxation in a fixed cell for the elastic constants, 9 runs (56 atoms, 24 k-points): from 29 s (7 steps) to 68 s (6 steps) on 16 vCPUs, summing to 7.7 min."]}}